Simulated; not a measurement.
{"formula": "Sr2Ir", "space_group": "Fm-3m", "property": "optical response and colour of a metal", "method": {"name": "r²SCAN", "program": "dft", "known_error": "In our tests on 21 metals, its reflectance near 633 nm missed the measured one by 4 percentage points in the median, but by 19 to 28 in copper, TiN and AuAl₂, and in an earlier test by 38 in VN."}, "notes": ["The spectrum is that of independent particles, without local fields or spin–orbit coupling. The free electrons' damping isn't calculated, but taken as 0.1 eV. The transitions between bands are smeared by 0.1 eV, and their lifetimes, which would smooth peaks and dips, are left out.", "A reflectance is a flat surface's at normal incidence, and the colour is that of its mirror reflection in daylight. They and ε are means over polarisations. The film is free-standing and has that mean ε, and the sunlight is AM1.5G. The sphere is far smaller than the wavelength, and a value for a range is a mean over photon energy. The dip is the lowest clear local minimum from 390 to 750 nm, and its place is only rough.", "The lowest plasmon is taken as the first energy at which ε₁ rises through zero with an ε₂ under 2, or under 5 if that zero is sharp. The strongest peak of energy loss can lie far higher."], "structure": {"cell": {"a": 7.212}, "sites": [["Sr", "8c", 0.25, 0.25, 0.25], ["Ir", "4a", 0, 0, 0]], "relaxed_in": "r²SCAN", "starting_structure": "a calculated one from the Materials Project"}, "values": {"unscreened_plasma_energy_of_free_electrons_eV": 3.36, "lowest_plasmon_eV": 0.82, "interband_onset_eV": 1.05, "width_of_clear_window_above_plasmon_eV": 0.24, "reflectance_percent": {"450 nm": 40, "550 nm": 32, "633 nm": 49, "650 nm": 52}, "permittivity_at_633_nm": {"ε1": -2.8, "ε2": 9.9}, "dip_in_reflectance": {"wavelength_nm": 520, "reflectance_percent": 27}, "interband_ε2": {"0.5 eV": 0.0, "0.75 eV": 0.0, "1 eV": 0.37, "1.25 eV": 11, "1.5 eV": 24, "2 eV": 8.9, "3 eV": 13, "5 eV": 6.5}, "plasmonic_quality_−ε1/ε2_at_633_nm": 0.28, "colour_CIELAB": {"L*": 66, "a*": 19, "b*": -5, "C*": 19}, "sunlight_absorbed_by_an_opaque_piece_percent": 55, "daylight_through_a_10_nm_film_percent": 50, "absorption_of_a_small_sphere_in_water_um2_per_um3": {"400 to 700 nm": 19, "700 to 1350 nm": 3.7}, "mean_interband_ε2_from_800_to_2500_nm": 6.5}, "ground_state": {"method": "r²SCAN", "program": "dft", "energy_above_hull_meV_per_atom": 156, "magnetic_order": "none"}, "notes_on_the_results": {"notes": ["With the transitions between bands, the lowest plasmon lies at 0.82 eV, where the mean ε₁ rises through zero and ε₂, with the free electrons' part, is 2.1. With such a loss a zero counts only if its width is under a fifth of its energy, and this one's width is 0.08 eV, which depends on the assumed damping.", "Up to 8 eV, the mean ε₂ of the transitions between bands has local peaks of 26 at 1.6 eV, 14 at 2.9 eV and 6.3 at 4.4 eV. It first reaches 1 at 1.05 eV. It stays under 1 from the plasmon up to 1.05 eV, which is a clear window of 0.24 eV.", "Between 0.5 and 5 eV, a small sphere of it in water absorbs with its most prominent peak at 0.76 eV, where its cross-section for each volume is 31 μm² per μm³ and ε is −3.1 + 2.5i. By 5 eV that cross-section has risen further, to 59. The sphere's plasmon needs ε₁ near −3.5 and a small ε₂."]}, "run_times": {"this_property": ["r²SCAN single point with independent-particle optics (3 atoms, 9×9×9 k-mesh, 41 empty bands): 65 s on 4 vCPUs (AMD EPYC)."]}}